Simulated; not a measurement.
{"formula": "IrAu4Zn5", "space_group": "P4/mmm", "property": "surface energy and work function", "of": {"face": "(1 0 1)", "termination": "AuZn, with AuZn at 0.62 Å and IrZn at 1.21 Å beneath it as cut"}, "method": {"name": "r²SCAN on a slab", "program": "dft", "known_error": "In our r²SCAN tests, work functions were 0.2 eV too low on average and up to 0.7 (37 faces of 16 crystals), and five elements' mean surface energies within 21% of measurement; compounds' are untested."}, "notes": ["The surface stress is rough: in our test on one face of a metal, it went from 0.8 to 1.9 N/m with the mesh and the thickness.", "The cut breaks 31.6 Au–Zn (2.72 to 2.74 Å), 11.9 Zn–Zn (2.89 to 3.05 Å), 7.9 Au–Au (3.05 Å), 7.9 Ir–Zn (2.60 Å) and 2.0 Ir–Ir (3.05 Å) bonds per nm², for the two new faces together.", "The slab is bare and stoichiometric. A learned potential (PET-OMat) chose its cut and starting positions, from which r²SCAN relaxed it, with its middle held. A reconstruction may have been missed, and no other thickness was tried.", "The values leave out spin–orbit coupling."], "caution": "Some of these results are doubtful; see the notes after them.", "structure": {"cell": {"a": 3.052, "c": 16.297}, "sites": [["Ir", "1a", 0, 0, 0], ["Au", "2g", 0, 0, 0.1921], ["Au", "2g", 0, 0, 0.3982], ["Zn", "1d", 0.5, 0.5, 0.5], ["Zn", "2h", 0.5, 0.5, 0.0887], ["Zn", "2h", 0.5, 0.5, 0.2949]], "relaxed_in": "r²SCAN", "starting_structure": "a calculated one from the Alexandria database", "slab": {"atoms": 40, "thickness_A": 12.0, "surface_cell": {"a": 3.05, "b": 16.58, "gamma": 90.0}}}, "values": {"surface_energy_J_per_m2": 1.32, "work_function_eV": 4.34, "tensile_surface_stress_averaged_over_directions_N_per_m": 2.2, "outer_atoms_move_out_from_slab_middle_A": {"Au": -0.28, "Zn": 0.43}}, "ground_state": {"method": "r²SCAN", "program": "dft", "energy_above_hull_meV_per_atom": 12, "magnetic_order": "none"}, "notes_on_the_results": {"notes": ["Relaxing moves Au atoms by up to 1.2 Å, so the values are of a face that has rearranged, and may no longer end as it was cut."]}, "run_times": {"this_property": ["The learned potential PET-OMat, first guess at the structure, which DFT may not use (10 atoms): 9 s on 4 vCPUs (AMD EPYC).", "The learned potential PET-OMat, screening and relaxations of candidate slabs, 4 runs (at most 112 atoms): from 25 s (1 face) to 6.4 min (15 faces) on 16 vCPUs (AMD EPYC), summing to 9.8 min.", "r²SCAN relaxation in a fixed cell, 5 runs (cell with vacuum): from 6 s (10 atoms, 144 k-points, 3 steps) to 3.4 min (40 atoms, 36 k-points, 8 steps) on 16 vCPUs, summing to 6.3 min.", "r²SCAN single point (10 atoms, 324 k-points, cell with vacuum): 62 s on 4 vCPUs (Intel Xeon).", "r²SCAN single point, 8 runs: from 13 s (10 atoms, 1,584 k-points) to 2.5 min (40 atoms, 72 k-points, cell with vacuum) on 16 vCPUs, summing to 8.1 min.", "Together these used 6.5 vCPU-hours.", "These runs were for 5 cuts of its faces together."]}}